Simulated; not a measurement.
{"formula": "CsLiPaS3", "space_group": "Cmcm", "property": "electric field gradients and quadrupole couplings", "method": {"name": "r²SCAN+rVV10", "program": "dft", "known_error": "In our tests on 74 crystals, none a known magnet or with a U, 83 quadrupole couplings lay typically 10% from the measured ones, but small ones can be far off, and in four salts with nearly degenerate d orbitals Fe's Mössbauer splittings were mostly 1.6 to 3 times too large."}, "notes": ["The gradients are for atoms at rest. Vzz is the tensor's principal value of largest size. A coupling is the size of eQVzz/h, for the isotope's tabulated quadrupole moment Q (Stone, IAEA, INDC(NDS)-0833, 2021). A site's number counts its element's sites in the structure's order.", "Spin–orbit coupling is left out, which can move the gradients at and beside Pa. In our tests it moved some heavy elements' by next to nothing, and Bi's in Bi₂Se₃ by over half.", "The gradients are those of the magnetic state, whose order, uneven filling of the orbitals or slight distortion can give a site a gradient or an asymmetry that the structure's symmetry forbids. Where it makes a site's atoms differ, the largest is given. An NQR line leaves out the hyperfine field of that order, which would split it.", "The remaining notes are on the crystal's structure and ground state.", "Few compounds of Pa have been made, so a missing competing phase is likelier than usual.", "A partly filled 5f shell has several states in r²SCAN, and a calculation can end in one that is up to 0.1 eV per atom above the lowest, with another gap and another ranking of the magnetic orders.", "r²SCAN puts the filled 5f levels of protactinium too high and the empty ones too low, so the real gap may be much wider than r²SCAN's.", "With spin–orbit coupling a gap in r²SCAN+rVV10 is usually too narrow, so it needn't be nearer the real one than the gap without.", "r²SCAN+rVV10 can choose the wrong magnetic order, or give one to a crystal that really has none."], "caution": "Some of these results are doubtful; see the notes after them.", "structure": {"cell": {"a": 4.138, "b": 14.839, "c": 10.675}, "sites": [["Cs", "4c", 0, 0.2618, 0.25], ["Li", "4c", 0, 0.5406, 0.25], ["Pa", "4a", 0, 0, 0], ["S", "4c", 0, 0.9548, 0.25], ["S", "8f", 0, 0.3836, 0.5504]], "relaxed_in": "r²SCAN+rVV10", "starting_structure": "a calculated one from the Open Quantum Materials Database"}, "values": {"sites": {"Cs": {"Vzz_1e21_V_per_m2": 7.04, "asymmetry": 0.11, "isotope": "133Cs", "quadrupole_coupling_size_MHz": 0.584, "highest_NQR_line_MHz": 0.125}, "Li": {"Vzz_1e21_V_per_m2": 0.058, "asymmetry": 0.83, "Vzz_axis": "along b", "isotope": "7Li", "quadrupole_coupling_size_MHz": 0.056, "highest_NQR_line_MHz": 0.031}, "Pa": {"Vzz_1e21_V_per_m2": null}, "S1": {"Vzz_1e21_V_per_m2": -0.54, "asymmetry": 0.13, "isotope": "33S", "quadrupole_coupling_size_MHz": 0.906, "highest_NQR_line_MHz": 0.454}, "S2": {"Vzz_1e21_V_per_m2": 1.19, "asymmetry": 0.06, "isotope": "33S", "quadrupole_coupling_size_MHz": 2.0, "highest_NQR_line_MHz": 0.998}}}, "ground_state": {"method": "r²SCAN+rVV10", "program": "dft", "energy_above_hull_meV_per_atom": 0, "magnetic_order": "antiferromagnetic", "kind_of_order_is_decided_in_this_method": false}, "notes_on_the_results": {"notes": ["In 10²¹ V/m², Vzz comes out as −16.1 (asymmetry 0.85) at Pa. That isn't given as a value, since the f shell may be partly filled, and this calculation can't be relied on for which of its orbitals are filled.", "Where the asymmetry is near 1, Vzz's sign and axis say little.", "The remaining notes are on the crystal's structure and ground state.", "The ground state's moments on protactinium are the spins alone, without the orbital moments that spin–orbit coupling brings. The real moments on protactinium, and their order, may be quite different, or they may vanish.", "The magnetic order is undecided, since the states that were compared may fill their orbitals differently."]}, "run_times": {"this_property": ["r²SCAN+rVV10 single point with electric field gradients (24 atoms, 60 k-points, spin-polarised): 86 s on 16 vCPUs (Intel Xeon)."]}}